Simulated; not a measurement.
{"formula": "ZnAl4O7", "space_group": "C2/c", "property": "electronic permittivity and Born charges", "method": {"name": "HSE06 perturbation theory, with the ions held, on the structure from r²SCAN", "program": "dft", "known_error": "In our tests of HSE06 on 19 crystals without moments, the electronic permittivity was typically 2% from the measured one, and at worst 35% too low."}, "notes": ["The indices and the reflectance, at normal incidence, hold well below the gap and above the vibrations, and the polarisability is by Clausius and Mossotti's relation. A single permittivity is a mean over directions, and the single index and the reflectance follow from the mean electronic permittivity. The principal indices are listed lowest first, and the birefringence is their spread.", "Tensors have x along a and y in the plane of a and b, and a Born tensor is that of the atom at its site's listed position, with a row for each direction of the field. An element's sites are numbered in the structure's order.", "The structure's stability wasn't tested in HSE06.", "The remaining notes are on the crystal's structure and ground state.", "The gap in r²SCAN is typically 20 to 30% too narrow, by our tests."], "values": {"electronic_permittivity": 2.73, "refractive_index": 1.65, "principal_refractive_indices": [1.641, 1.641, 1.679], "birefringence": 0.038, "reflectance_below_the_gap": 0.061, "electronic_polarisability_Å3_per_formula_unit": 11.9, "electronic_permittivity_tensor": [[2.7, 0, 0.04], [0, 2.69, 0], [0.04, 0, 2.81]], "born_charges_e": [{"site": "Zn", "mean": 2.14, "tensor": [[2.03, 0, 0], [0, 2.06, 0], [0.04, 0, 2.32]]}, {"site": "Al1", "mean": 2.77, "tensor": [[2.67, 0.07, 0.11], [-0.01, 2.62, -0.02], [0.05, -0.02, 3.01]]}, {"site": "Al2", "mean": 2.65, "tensor": [[2.63, -0.04, 0.06], [-0.07, 2.53, -0.08], [0.11, -0.12, 2.79]]}, {"site": "O1", "mean": -1.97, "tensor": [[-2.04, 0, -0.1], [0, -1.61, 0], [-0.02, 0, -2.25]]}, {"site": "O2", "mean": -1.82, "tensor": [[-1.28, 0, -0.22], [0.03, -2.31, 0.01], [-0.23, 0.09, -1.86]]}, {"site": "O3", "mean": -1.83, "tensor": [[-1.86, 0.17, 0.33], [0.21, -1.65, 0.14], [0.29, 0.19, -1.97]]}, {"site": "O4", "mean": -1.86, "tensor": [[-2.16, 0.31, -0.23], [0.26, -1.41, -0.16], [-0.23, -0.12, -2.0]]}]}, "structure": {"cell": {"a": 12.597, "b": 8.923, "c": 5.134, "beta": 109.3}, "sites": [["Zn", "4e", 0, 0.18, 0.25], ["Al", "8f", 0.1127, 0.4368, 0.6646], ["Al", "8f", 0.1564, 0.087, 0.8236], ["O", "4e", 0, 0.4706, 0.25], ["O", "8f", 0.108, 0.2434, 0.61], ["O", "8f", 0.1091, 0.0705, 0.1068], ["O", "8f", 0.1957, 0.4419, 0.0324]], "relaxed_in": "r²SCAN", "starting_structure": "a guess, made by putting other elements into another crystal's structure, and relaxing or resizing it with learned potentials"}, "ground_state": {"method": "r²SCAN", "program": "dft", "energy_above_hull_meV_per_atom": 88, "magnetic_order": "none"}, "run_times": {"this_property": ["HSE06 single point (24 atoms, 12 k-points): 12 s on 16 vCPUs (AMD EPYC).", "HSE06 DFPT permittivity and Born charges with their ground state (24 atoms, 12 k-points): 3.6 min on 16 vCPUs (AMD EPYC).", "Together these used 60 vCPU-minutes."]}}